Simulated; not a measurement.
{"material": "CaSi on CdS(0001)", "family": "semiconductors under one contact", "design": {"semiconductor": "CdS", "face": "(0001)", "contact": "CaSi"}, "name": "CaSi on CdS(0001)", "semiconductor": "CdS", "semiconductor_face": "(0001)", "contact": "CaSi", "contact_structure": "CrB type", "contact_space_group": "Cmcm", "spin": "none, so any magnetic order is left out", "terminating_element": null, "segregated_element": null, "method": "Periodic cells of alternating semiconductor and contact, each with two interfaces and its own orientation of the contact, which takes the strain. The learned potential PET-MAD chose each cell's endings and arrangement. Our DFT code then relaxed all but the semiconductor's middle in r²SCAN (PAW, 480 eV). A barrier joins r²SCAN's Fermi level to the bulk's HSE06 band edges through the electrostatic potential in that middle, with spin–orbit coupling in the valence edge. It is the named face's, and the interface energy is the mean of that face's and the opposite one's. The interface energy is against the bulk semiconductor and the strained contact, whose strain energy is the learned potential's, at the chemical potentials given, which are in the middle of any range that is left free, and against the pure element for any added atoms. That with no reservoir has each cell at the potentials that favour it least, of those that the two crystals allow. A relaxation has settled once its forces are under 0.12 eV/Å and the next step promises under 0.03 eV, or once they are under 0.35 eV/Å and two steps have gained under 0.03 eV.", "check_against_measurements": {"summary": "The calculated electron barriers were compared with 84 published values, for cleanly laid metals and a few silicides on 16 semiconductors, and their difference between two semiconductors under one contact was 0.42 eV off (root mean square), or 0.38 eV without two partly finished cases. Diamond, SiC, GaN and ZnO were then set aside, as their barriers had been 0.6 to 1.2 eV off in separate checks of changing the contact, and on the other eleven it was 0.30 eV off, against 0.58 eV for predicting none, with barriers that were 0.16 eV too low on average, and nearly 0.4 eV on ZnS, ZnTe and CdTe. The difference between two contacts on one III–V crystal was worse than predicting none, and so was that between two nitrides or other such compounds on Si or Ge. On Ge, counting a later comparison, six of the seven contacts that were calculated under 0.35 eV measure 0.49 to 0.60. The ordered alloys, InAs, GaSb, AlSb, AlP, BP, BAs, BeTe, CdSe, the polar faces of CdS, compound contacts on any of these but Si and Ge, hole barriers, interface energies and the effect of changing the face are unchecked.", "properties": {"electron barrier": {"bar": "missed, with an error in a change of 0.42 eV, against a bar of 0.40 and 1.50 for predicting no change, once two partly finished cases are counted", "least_change_taken_as_resolved": "0.45 eV"}}, "failed": {"a barrier's change between two contacts on one III–V crystal": "an error in a change of 0.22 eV, against a bar of 0.40 and 0.17 for predicting no change", "a barrier's change between two nitrides or other such compounds on Si or Ge": "an error in a change of 0.36 eV, against a bar of 0.40 and 0.26 for predicting no change"}}, "notes": ["on this polar face the barrier is rough, as the potential's slope in the semiconductor's middle is followed in a straight line to the face", "every interface is clean and at 0 K; the search lets the outer 3 to 4 Å of each crystal mix, which for a reactive metal can take up most or all of the contact, as that may be only 11 Å thick", "the search is short and can miss the lowest arrangement, and the barriers have no image lowering or band bending", "the k-mesh is shifted to leave out the zone's centre, so states at a band's very edge aren't sampled; a negative barrier means that the Fermi level lies in the band, and its size is rough", "VASP supplied the band edges' small steps from the k-mesh to the true extrema, and the spin–orbit shift", "the search could add or remove outer atoms, so the element that meets the contact needn't be the one that usually ends this face"], "caution": "Some of these results are doubtful; see the notes after them.", "electron_barrier_eV": -0.2, "hole_barrier_eV": 2.37, "hse06_band_gap_eV": 2.16, "interface_energy_J_per_m2": -1.11, "interface_energy_with_no_reservoir_J_per_m2": -0.19, "values_are": "means over the cells", "cells_without_a_result": 0, "barrier_standard_error_eV": 0.14, "barrier_standard_error_is": "from the 0.14 eV by which such a contact's cells usually scatter", "chemical_potentials_against_the_elements_eV": {"Cd": -0.81, "S": -0.81, "Ca": -0.61, "Si": -0.61}, "cells": [{"contact_face": "(111)", "contact_strains_percent": [4.5, 1.2], "area_angstrom2": 105.4, "formula": "Ca32Cd49S58Si24", "electron_barrier_eV": -0.2, "hole_barrier_eV": 2.37, "interface_energy_J_per_m2": -1.11, "rough_electron_barrier_at_the_opposite_face_eV": -0.21, "depth_of_the_deepest_atom_whose_bonding_differs_from_the_bulks_angstrom": 6.8, "k_mesh": [4, 2, 1], "largest_force_eV_per_angstrom": 0.05, "relaxation_settled": true, "thickest_mixed_layer_angstrom": 1.8, "contact_atoms": 56, "contact_atoms_over_3.6_angstrom_from_the_semiconductors": 33, "structure_from_the_learned_potential": {"lattice_angstrom": [[0.0, 7.223, 0.0], [-14.596, -3.612, 0.0], [-0.702, 2.682, 39.75]], "species": ["Si", "Si", "Si", "Ca", "Ca", "Ca", "Ca", "Si", "Si", "Si", "Ca", "Ca", "S", "S", "Ca", "Ca", "Ca", "S", "S", "S", "S", "S", "S", "S", "Cd", "Cd", "Cd", "Cd", "Cd", "Cd", "Cd", "S", "S", "S", "S", "S", "S", "S", "Cd", "Cd", "Cd", "Cd", "Cd", "Cd", "Cd", "S", "S", "S", "S", "S", "S", "S", "Cd", "Cd", "Cd", "Cd", "Cd", "Cd", "Cd", "S", "S", "S", "S", "S", "S", "S", "Cd", "Cd", "Cd", "Cd", "Cd", "Cd", "Cd", "S", "S", "S", "S", "S", "S", "S", "Cd", "Cd", "Cd", "Cd", "Cd", "Cd", "Cd", "S", "S", "S", "S", "S", "S", "S", "Cd", "Cd", "Cd", "Cd", "Cd", "Cd", "Cd", "Cd", "S", "S", "S", "S", "S", "S", "Cd", "Cd", "Cd", "S", "Cd", "Cd", "Cd", "Ca", "S", "Ca", "S", "S", "S", "Ca", "Ca", "S", "Ca", "S", "S", "Ca", "Ca", "Si", "Si", "Si", "Ca", "Ca", "Ca", "Ca", "Si", "Si", "Si", "Si", "Si", "Si", "Ca", "Ca", "Ca", "Ca", "Ca", "Ca", "Si", "Si", "Si", "Si", "Si", "Si", "Ca", "Ca", "Ca", "Ca", "Ca", "Ca", "Si", "Si", "Si"], "cartesian_positions_angstrom": [[-12.366, 1.956, -17.531], [-7.428, -1.564, -17.31], [-2.516, 1.936, -17.28], [-10.303, 4.625, -17.283], [-0.65, 4.41, -17.293], [-5.556, 0.881, -17.052], [-14.035, -2.691, -16.618], [-12.259, -0.292, -16.665], [-2.687, -0.371, -16.532], [-7.404, 3.366, -16.47], [-4.687, 4.568, -16.349], [-9.609, 1.192, -16.3], [-11.718, 3.034, -15.637], [-0.869, 6.263, -15.269], [-13.328, 1.063, -14.224], [-8.237, 4.672, -13.914], [-2.182, 1.059, -13.841], [-0.009, 2.467, -12.538], [-6.298, -1.246, -12.468], [-10.364, -1.267, -12.495], [-4.122, 2.426, -12.466], [-8.326, 2.434, -12.368], [-2.171, 6.185, -12.081], [-12.521, 2.31, -12.004], [-8.351, 0.021, -11.469], [-2.093, 3.712, -11.458], [-6.181, 3.588, -11.42], [-4.366, 0.056, -11.346], [-10.401, 3.588, -11.379], [-14.579, -3.573, -11.311], [-12.378, -0.183, -11.277], [-8.351, 0.017, -8.94], [-2.09, 3.64, -8.928], [-6.244, 3.621, -8.906], [-4.238, 0.035, -8.841], [-10.408, 3.611, -8.86], [-12.502, -0.046, -8.809], [-14.598, -3.579, -8.807], [-2.125, 6.047, -8.059], [-12.502, 2.411, -8.05], [-8.32, 2.404, -8.042], [-4.159, 2.448, -8.032], [-6.304, -1.203, -8.033], [-10.38, -1.22, -8.02], [-0.049, 2.438, -8.017], [-14.596, -1.204, -5.5], [-10.426, -1.204, -5.5], [-12.511, 2.408, -5.5], [-6.256, -1.204, -5.5], [-8.341, 2.408, -5.5], [-2.085, 6.019, -5.5], [-4.17, 2.408, -5.5], [-12.511, 0.0, -4.666], [-8.341, 0.0, -4.666], [-10.426, 3.612, -4.666], [-4.17, 0.0, -4.666], [-6.256, 3.612, -4.666], [0.0, 0.0, -4.666], [-2.085, 3.612, -4.666], [-12.511, 0.0, -2.112], [-8.341, 0.0, -2.112], [-10.426, 3.612, -2.112], [-4.17, 0.0, -2.112], [-6.256, 3.612, -2.112], [0.0, 0.0, -2.112], [-2.085, 3.612, -2.112], [-14.596, -1.204, -1.277], [-10.426, -1.204, -1.277], [-12.511, 2.408, -1.277], [-6.256, -1.204, -1.277], [-8.341, 2.408, -1.277], [-2.085, 6.019, -1.277], [-4.17, 2.408, -1.277], [-14.596, -1.204, 1.277], [-10.426, -1.204, 1.277], [-12.511, 2.408, 1.277], [-6.256, -1.204, 1.277], [-8.341, 2.408, 1.277], [-2.085, 6.019, 1.277], [-4.17, 2.408, 1.277], [-12.511, 0.0, 2.112], [-8.341, 0.0, 2.112], [-10.426, 3.612, 2.112], [-4.17, 0.0, 2.112], [-6.256, 3.612, 2.112], [0.0, 0.0, 2.112], [-2.085, 3.612, 2.112], [-12.511, 0.0, 4.666], [-8.341, 0.0, 4.666], [-10.426, 3.612, 4.666], [-4.17, 0.0, 4.666], [-6.256, 3.612, 4.666], [0.0, 0.0, 4.666], [-2.085, 3.612, 4.666], [-14.596, -1.204, 5.5], [-10.426, -1.204, 5.5], [-12.511, 2.408, 5.5], [-6.256, -1.204, 5.5], [-8.341, 2.408, 5.5], [-2.085, 6.019, 5.5], [-4.17, 2.408, 5.5], [-12.255, 0.02, 8.13], [-6.55, -1.326, 7.979], [-2.344, 6.076, 8.017], [-10.238, -1.295, 8.066], [-14.466, -1.142, 8.048], [-4.004, 2.478, 8.104], [-12.687, 2.457, 8.179], [-4.556, 0.025, 8.579], [-0.345, 0.134, 8.762], [-1.902, 3.746, 8.808], [-8.244, 2.428, 8.664], [-5.993, 3.742, 9.11], [-10.462, 3.615, 9.168], [-8.318, -0.122, 9.384], [-13.545, 2.021, 11.099], [-5.257, 0.233, 10.973], [-3.33, 1.963, 11.344], [-0.947, 0.222, 11.306], [-1.241, 3.818, 11.329], [-11.568, 3.937, 11.385], [-7.599, 2.304, 11.659], [-13.57, -1.551, 11.825], [-5.284, 3.906, 11.65], [-3.196, 5.775, 11.813], [-8.598, -0.176, 11.842], [-11.824, 0.484, 12.424], [-6.34, -0.901, 13.285], [-11.024, 2.91, 13.866], [-8.285, 4.071, 14.069], [-3.441, 0.71, 14.145], [-13.292, 0.683, 14.11], [-1.46, 3.086, 14.171], [-10.057, -0.63, 14.256], [-0.563, 6.829, 14.562], [-5.339, 3.118, 14.596], [-13.204, -1.641, 14.872], [-3.412, 5.639, 14.903], [-8.15, 1.923, 14.974], [-4.992, 5.51, 16.743], [-9.826, 1.833, 16.682], [-0.135, 1.961, 16.737], [-3.024, 0.757, 16.986], [-7.873, 4.356, 16.925], [-12.657, 0.727, 16.915], [-6.85, 0.832, 17.463], [-11.75, -2.741, 17.426], [-2.064, 4.51, 17.506], [-4.936, 3.278, 17.732], [-9.757, -0.381, 17.679], [-0.063, 6.892, 17.639], [-6.566, 3.34, 19.563], [-11.395, -0.3, 19.479], [-1.682, -0.325, 19.492], [-4.584, 5.709, 19.815], [-9.435, 2.126, 19.759], [-14.312, -1.493, 19.69], [-8.471, -1.329, 20.359], [-13.353, 2.199, 20.197], [-3.642, 2.249, 20.312], [-6.499, 1.118, 20.607], [-11.35, -2.531, 20.488], [-1.671, 4.635, 20.513]]}, "structure_relaxed_in_r2scan": {"lattice_angstrom": [[0.0, 7.223, 0.0], [-14.596, -3.612, 0.0], [-0.72, 2.616, 39.909]], "species": ["Si", "Si", "Si", "Ca", "Ca", "Ca", "Ca", "Si", "Si", "Si", "Ca", "Ca", "S", "S", "Ca", "Ca", "Ca", "S", "S", "S", "S", "S", "S", "S", "Cd", "Cd", "Cd", "Cd", "Cd", "Cd", "Cd", "S", "S", "S", "S", "S", "S", "S", "Cd", "Cd", "Cd", "Cd", "Cd", "Cd", "Cd", "S", "S", "S", "S", "S", "S", "S", "Cd", "Cd", "Cd", "Cd", "Cd", "Cd", "Cd", "S", "S", "S", "S", "S", "S", "S", "Cd", "Cd", "Cd", "Cd", "Cd", "Cd", "Cd", "S", "S", "S", "S", "S", "S", "S", "Cd", "Cd", "Cd", "Cd", "Cd", "Cd", "Cd", "S", "S", "S", "S", "S", "S", "S", "Cd", "Cd", "Cd", "Cd", "Cd", "Cd", "Cd", "Cd", "S", "S", "S", "S", "S", "S", "Cd", "Cd", "Cd", "S", "Cd", "Cd", "Cd", "Ca", "S", "Ca", "S", "S", "S", "Ca", "Ca", "S", "Ca", "S", "S", "Ca", "Ca", "Si", "Si", "Si", "Ca", "Ca", "Ca", "Ca", "Si", "Si", "Si", "Si", "Si", "Si", "Ca", "Ca", "Ca", "Ca", "Ca", "Ca", "Si", "Si", "Si", "Si", "Si", "Si", "Ca", "Ca", "Ca", "Ca", "Ca", "Ca", "Si", "Si", "Si"], "cartesian_positions_angstrom": [[-12.349, 2.006, -17.609], [-7.428, -1.48, -17.41], [-2.501, 1.95, -17.389], [-10.283, 4.705, -17.398], [-0.653, 4.452, -17.381], [-5.574, 0.981, -17.199], [-14.034, -2.649, -16.734], [-12.283, -0.229, -16.76], [-2.65, -0.319, -16.643], [-7.411, 3.435, -16.571], [-4.672, 4.646, -16.52], [-9.566, 1.257, -16.498], [-11.661, 3.136, -15.701], [-0.818, 6.307, -15.32], [-13.233, 1.217, -14.373], [-8.219, 4.623, -13.974], [-2.2, 1.022, -13.911], [-0.026, 2.427, -12.532], [-6.317, -1.285, -12.426], [-10.362, -1.304, -12.481], [-4.112, 2.374, -12.42], [-8.318, 2.405, -12.36], [-2.176, 6.14, -12.107], [-12.528, 2.289, -12.005], [-8.364, -0.021, -11.476], [-2.074, 3.665, -11.471], [-6.184, 3.552, -11.434], [-4.352, 0.011, -11.358], [-10.398, 3.561, -11.406], [-14.595, -3.581, -11.356], [-12.431, -0.209, -11.355], [-8.357, -0.004, -8.925], [-2.084, 3.618, -8.913], [-6.243, 3.602, -8.897], [-4.233, 0.011, -8.831], [-10.411, 3.592, -8.859], [-12.505, -0.063, -8.845], [-14.6, -3.601, -8.821], [-2.118, 6.026, -8.07], [-12.506, 2.383, -8.068], [-8.322, 2.389, -8.052], [-4.157, 2.426, -8.042], [-6.304, -1.221, -8.042], [-10.4, -1.234, -8.034], [-0.032, 2.414, -8.027], [-14.596, -1.204, -5.5], [-10.426, -1.204, -5.5], [-12.511, 2.408, -5.5], [-6.256, -1.204, -5.5], [-8.341, 2.408, -5.5], [-2.085, 6.019, -5.5], [-4.17, 2.408, -5.5], [-12.511, 0.0, -4.666], [-8.341, 0.0, -4.666], [-10.426, 3.612, -4.666], [-4.17, 0.0, -4.666], [-6.256, 3.612, -4.666], [0.0, 0.0, -4.666], [-2.085, 3.612, -4.666], [-12.511, 0.0, -2.112], [-8.341, 0.0, -2.112], [-10.426, 3.612, -2.112], [-4.17, 0.0, -2.112], [-6.256, 3.612, -2.112], [0.0, 0.0, -2.112], [-2.085, 3.612, -2.112], [-14.596, -1.204, -1.277], [-10.426, -1.204, -1.277], [-12.511, 2.408, -1.277], [-6.256, -1.204, -1.277], [-8.341, 2.408, -1.277], [-2.085, 6.019, -1.277], [-4.17, 2.408, -1.277], [-14.596, -1.204, 1.277], [-10.426, -1.204, 1.277], [-12.511, 2.408, 1.277], [-6.256, -1.204, 1.277], [-8.341, 2.408, 1.277], [-2.085, 6.019, 1.277], [-4.17, 2.408, 1.277], [-12.511, 0.0, 2.112], [-8.341, 0.0, 2.112], [-10.426, 3.612, 2.112], [-4.17, 0.0, 2.112], [-6.256, 3.612, 2.112], [0.0, 0.0, 2.112], [-2.085, 3.612, 2.112], [-12.511, 0.0, 4.666], [-8.341, 0.0, 4.666], [-10.426, 3.612, 4.666], [-4.17, 0.0, 4.666], [-6.256, 3.612, 4.666], [0.0, 0.0, 4.666], [-2.085, 3.612, 4.666], [-14.596, -1.204, 5.5], [-10.426, -1.204, 5.5], [-12.511, 2.408, 5.5], [-6.256, -1.204, 5.5], [-8.341, 2.408, 5.5], [-2.085, 6.019, 5.5], [-4.17, 2.408, 5.5], [-12.174, -0.157, 9.199], [-6.498, -1.287, 7.97], [-2.295, 6.094, 8.026], [-10.252, -1.31, 7.989], [-14.426, -1.099, 7.959], [-3.978, 2.496, 8.098], [-12.687, 2.452, 8.098], [-4.501, 0.036, 8.601], [-0.23, 0.189, 8.689], [-1.789, 3.757, 8.782], [-8.25, 2.42, 8.601], [-6.003, 3.73, 9.056], [-10.566, 3.626, 9.051], [-8.421, -0.143, 9.306], [-13.394, 2.008, 10.98], [-5.178, 0.238, 10.996], [-3.247, 1.971, 11.259], [-0.85, 0.232, 11.282], [-1.212, 3.836, 11.362], [-11.448, 3.945, 11.416], [-7.679, 2.358, 11.595], [-13.445, -1.477, 11.757], [-5.262, 3.892, 11.614], [-3.126, 5.787, 11.776], [-8.589, -0.16, 11.798], [-11.796, 0.605, 12.656], [-6.349, -0.967, 13.17], [-11.036, 2.986, 13.917], [-8.262, 4.054, 14.071], [-3.404, 0.714, 14.148], [-13.337, 0.698, 14.217], [-1.474, 3.086, 14.143], [-9.949, -0.593, 14.266], [-0.544, 6.844, 14.502], [-5.349, 3.089, 14.545], [-13.185, -1.608, 14.951], [-3.398, 5.65, 14.915], [-8.16, 1.928, 15.026], [-4.985, 5.488, 16.735], [-9.813, 1.846, 16.736], [-0.145, 1.924, 16.778], [-3.039, 0.743, 16.999], [-7.872, 4.354, 16.941], [-12.653, 0.726, 16.989], [-6.865, 0.823, 17.492], [-11.747, -2.733, 17.491], [-2.079, 4.495, 17.526], [-4.959, 3.274, 17.745], [-9.776, -0.359, 17.73], [-0.095, 6.891, 17.691], [-6.57, 3.338, 19.579], [-11.404, -0.302, 19.53], [-1.694, -0.346, 19.541], [-4.574, 5.687, 19.857], [-9.419, 2.117, 19.808], [-14.317, -1.518, 19.754], [-8.473, -1.341, 20.407], [-13.361, 2.176, 20.243], [-3.64, 2.227, 20.346], [-6.515, 1.122, 20.642], [-11.401, -2.531, 20.56], [-1.674, 4.622, 20.544]]}}], "notes_on_the_results": {"notes": ["in cell 1 the two interfaces together are rich in the semiconductor's anions, as the search could choose among a face's endings and add atoms; a real contact with fewer to draw on could have another barrier", "at electron barriers under 0.18 eV the Fermi level is inside r²SCAN's own conduction band, whose electrons may hold the barrier up", "in its cell the two crystals have mixed, so the interface isn't abrupt: the barrier there is that of the mixed layer found, and not of the contact's own crystal and face, and the interface energy includes the heat of that reaction, as far as this thin cell and short search let it go", "the search could add or remove atoms at the chemical potentials given, as if from a reservoir, and the interface energy includes what that gained; had the two crystals been their only source, with pure elements left over, the same cells would give −0.19 J/m², or less if those elements reacted in turn", "the calculated gap is 0.2 to 0.4 eV narrower than the measured one"]}, "run_times": ["structure search with the learned potential PET-MAD (163 atoms): 575 s on 16 vCPUs (Intel Xeon).", "r²SCAN relaxation in our DFT code (163 atoms): 682 s on 16 vCPUs (AMD EPYC).", "r²SCAN single point in our DFT code (163 atoms): 641 s on 16 vCPUs (AMD EPYC)."]}